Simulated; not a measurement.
{"material": "amorphous Zr₄₁Si₃₃Hf₂₆ oxide", "nominal_atomic_percent": {"Hf": 8.67, "O": 66.67, "Si": 11.0, "Zr": 13.67}, "how_its_cells_were_made": "The learned potential PET-MAD-S 1.6 cooled 6 melts of about 100 atoms (starting temperature 4100 to 4400 K) at 90 to 97 K/ps, with its pressure corrected to DFT's, to 45% of their starting temperature, and then to 300 K in a few ps. VASP, in r²SCAN+rVV10 without spin, then relaxed each glass's atoms and volume at 0 K. Springs kept the hot anions from pairing. So fast a quench leaves more disorder than a real glass has, and the composition may really crystallise or unmix.", "cell": "Number 3 of 6. One cell's values scatter about the glass's.", "atoms_in_the_cell": {"Hf": 8, "O": 66, "Si": 11, "Zr": 14}, "structure": {"method": "A learned potential's quench, last relaxed in r²SCAN+rVV10 by our DFT code.", "cubic_cell_side_angstrom": 11.067, "positions_angstrom": {"Hf": [[1.68, 1.97, 9.8], [9.29, 3.53, 10.07], [1.46, 0.79, 3.67], [6.95, 2.09, 8.22], [9.5, 2.81, 2.51], [5.27, 3.15, 10.59], [9.63, 2.5, 6.16], [10.91, 0.25, 0.81]], "O": [[1.26, 2.2, 0.69], [8.84, 3.08, 4.36], [10.65, 1.12, 2.67], [0.62, 6.18, 7.33], [7.46, 2.15, 6.27], [10.87, 4.01, 6.33], [6.37, 3.74, 3.03], [2.58, 1.36, 5.43], [7.69, 1.68, 2.05], [7.05, 7.81, 5.54], [1.55, 8.07, 3.53], [5.67, 10.08, 5.65], [9.13, 7.05, 0.69], [9.08, 10.47, 0.18], [6.8, 7.62, 1.76], [2.47, 4.6, 1.52], [6.62, 10.25, 1.14], [3.24, 10.41, 6.89], [5.32, 7.2, 10.33], [0.19, 9.23, 0.23], [0.57, 0.29, 9.98], [0.31, 3.8, 2.6], [1.52, 10.65, 1.89], [0.33, 3.42, 9.3], [5.55, 3.55, 8.52], [8.73, 6.71, 7.25], [5.86, 9.36, 8.7], [5.72, 1.47, 3.9], [3.18, 8.56, 8.68], [10.07, 0.61, 7.23], [2.48, 2.33, 2.94], [1.02, 9.52, 7.78], [7.36, 2.65, 10.32], [9.46, 9.35, 8.44], [5.34, 2.0, 1.18], [10.92, 7.36, 9.41], [0.0, 6.42, 2.16], [5.71, 1.01, 9.81], [7.61, 7.85, 9.91], [2.5, 5.92, 10.09], [8.24, 10.07, 6.22], [0.98, 10.19, 5.02], [1.65, 5.37, 4.93], [9.61, 2.0, 0.37], [6.17, 6.87, 7.84], [10.68, 5.07, 10.93], [2.17, 1.71, 7.87], [10.76, 8.0, 5.46], [5.35, 4.97, 0.4], [3.04, 0.01, 9.94], [0.11, 1.55, 5.24], [2.27, 4.41, 7.39], [4.89, 9.07, 2.66], [8.09, 5.11, 10.12], [4.71, 3.39, 5.74], [5.0, 1.23, 7.3], [8.88, 2.97, 8.18], [7.88, 0.31, 8.66], [3.44, 2.97, 9.83], [3.29, 6.88, 2.28], [7.02, 5.21, 5.9], [2.31, 8.08, 5.99], [8.94, 4.64, 1.68], [3.24, 10.66, 3.76], [2.96, 8.52, 0.34], [7.33, 9.55, 3.64]], "Si": [[8.87, 10.64, 7.62], [6.18, 7.87, 9.11], [6.45, 9.11, 2.3], [1.1, 8.58, 4.97], [1.67, 3.21, 1.89], [2.53, 9.0, 7.28], [10.0, 5.76, 1.17], [7.07, 9.4, 5.25], [6.19, 2.21, 2.53], [7.23, 6.63, 6.62], [1.11, 4.92, 6.36]], "Zr": [[1.65, 5.89, 3.02], [4.41, 0.48, 5.13], [4.56, 10.82, 8.66], [2.97, 9.11, 2.35], [3.77, 6.4, 0.41], [9.53, 8.58, 10.47], [3.83, 3.06, 7.45], [7.46, 0.67, 0.17], [1.8, 9.49, 10.06], [1.13, 0.48, 6.67], [7.1, 6.29, 0.27], [10.34, 7.75, 7.38], [0.85, 5.44, 9.29], [6.57, 3.53, 5.01]]}}, "density": {"method": "The volume that VASP's r²SCAN+rVV10 gave after the learned potential's quench.", "known_error": "It was 4% from the measured density (root mean square) in 45 oxide glasses and dense films.", "g_per_cm3": 4.99}, "thermal_conductivity": {"method": "Calculated by the harmonic theory of Allen and Feldman, in r²SCAN+rVV10 without spin, by our plane-wave PAW DFT code. That relaxed the cell's atoms again at its volume, to 0.003 eV/Å, and found its force constants by perturbation theory, at 500 eV and Γ. They were interpolated to 4×4×4 wavevectors, with the long-ranged forces of the Born charges. A mode's diffusivity sums its couplings to the others by the heat flux, and we gave that sum's delta function a Gaussian's standard deviation of 1.3 meV, which is four spacings of the lower half of the modes. The modes have Bose–Einstein statistics, and the structure is frozen at every temperature. Anharmonicity, the long free paths of sound waves, any electrons' heat and a film's interfaces are left out.", "known_error": "It usually reads low, and it failed its check on films. For about 55 bulk oxide glasses at room temperature, it gave a median 0.8 of the measured value, and 0.65 to 1.1 for eight in ten. About a quarter of those were measured as diffusivities, which we multiplied by our own heat capacities. For 19 oxide and nitride films the median was 0.8 too, but that range was 0.5 to 1.6, and it predicted the changes between one laboratory's films no better than assuming none. In–Zn and In–Ga–Zn oxides read 0.45 to 0.75, and no oxide of Hf or Zr could be checked. Other temperatures are nearly unchecked, and the cold values can be much lower still, as Si₃N₄'s was at 100 K.", "at_300_k_w_per_m_k": 0.732, "along_x_y_and_z_at_300_k_w_per_m_k": [0.73, 0.681, 0.787], "by_temperature_w_per_m_k": {"100 K": 0.379, "150 K": 0.514, "200 K": 0.611, "250 K": 0.681, "300 K": 0.732, "400 K": 0.799, "500 K": 0.839, "600 K": 0.863}}, "dielectric_response": {"method": "Perturbation theory in r²SCAN+rVV10 by our DFT code, on a shifted 2×2×2 mesh, with the ions' part from the harmonic modes at Γ. One soft mode can dominate that part in a cell.", "known_error": "These weren't themselves checked against measurements. In 356 oxide cells both constants were a median 2% above those of a method in VASP, whose static constant erred by about 25% against measured oxides. That one was 1.6 to 1.8 times too high for five of nine films with much La or Zr, and only 0.4 to 0.6 of the four highest measured constants, those of Nb₂O₅, SrTa₂O₆, LaLuO₃ and a bismuth borate.", "electronic_dielectric_constant": 3.49, "static_dielectric_constant": 12.9, "mean_born_charges_e": {"Hf": 4.76, "O": -2.19, "Si": 3.58, "Zr": 4.81}}, "run_times": ["r²SCAN+rVV10 relaxation, perturbation theory with a field and Allen–Feldman sums in our DFT code (99 atoms): 600 s on 16 vCPUs (AMD EPYC)."]}